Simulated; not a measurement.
{"material": "amorphous HfAl₂O₅", "defect": "Cl in place of O", "method": "These results are calculated by density functional theory, in the hybrid HSE06 unless a key names another functional. The film is modelled by 6 periodic cells, with no surface, which were chosen from 8 for a low energy and a wide gap. First the learned potential PET-MAD-S 1.6 quenched them from the melt at about 70 K/ps, with springs to keep hot anions from pairing. r²SCAN then aged each by keeping whichever of over 100 local disturbances lowered it, and r²SCAN+rVV10 relaxed it to zero stress. Plain r²SCAN then relaxed its atoms once more. Each site is a random O atom of a cell. The film only relaxes about the defect, and isn't melted or annealed with it, so an impurity that was there during growth may be bonded otherwise. Our plane-wave PAW DFT code relaxed each charge at fixed volume and spin, first in r²SCAN (500 eV) from distorted starts and from the neighbouring charges' structures, and then in HSE06 (450 eV) from the best of those, at the k-point (¼, ¼, ¼), with Γ too for the band edges. Spin–orbit coupling and zero-point motion are left out. Charged cells have Kumagai and Oba's correction, and vertical levels that of Gake et al., both in our own code, with the film's dielectric constants from perturbation theory in r²SCAN, at Γ in one to three of its cells.", "known_error": "In our tests, mostly on vacancies, H and main-group guests in oxides and nitrides, a site's thermodynamic level in HSE06 moved by 0.05 eV in VASP at the same structures (root mean square), by 0.2 in a cell four times as large, and by 0.2 with 60% more starts, which moved a mean of six sites by 0.1. Most hardly moved, and a few by 1 eV or more. Those starts moved HSE06's vertical levels by 0.4 eV, and formation energies in both HSE06 and r²SCAN by 0.2, apart from two sites in Si₃N₄. Where we compared them, HSE06's gaps of such cells lay from about 1.5 eV under measured ones (SiO₂ and AlN) to about 1 over (Nb₂O₅), so whether a level near an edge is in a real film's gap isn't settled.", "check_against_measurements": "In HSE06, eleven vertical levels in amorphous oxides were 0.9 eV from measured absorption, photoemission and detrapping energies (root mean square), which misses our bar of 0.6, though an absorption also has the attraction that these leave out. The error in a change was 1.2 eV, against 2.1 for predicting none. HSE06's thermodynamic levels in two silicate glasses failed against redox potentials in melts: under 80% of pairs were in order, and changes were worse than predicting none. A melt compensates each charge and these cells don't, and the errors follow the defect's charge, by about 1 eV for each unit.", "definitions": "A level is the Fermi level at which two relaxed charges are equal in energy, whatever barrier lies between them. A vertical level keeps the atoms of its first charge, and has no attraction between electron and hole. Each method's edges are its own highest filled and lowest empty levels of the same cell with nothing added. They can be tail states, and they and the film's own traps can lie on the miscoordinated atoms that a fast quench leaves. U is the level at which a charge gains an electron less that at which it loses one. It is given only at sites where every carrier is on or beside the defect, so its mean needn't be the difference of the mean levels. A carrier counts as spread if under about half of it lies in a sphere of 15 atoms' volume. So small a cell can't hold a shallow, hydrogen-like state. A state with no unpaired electron is spin-restricted. Each method has its own state of each charge, which is the lowest that it found, except that one with a spread carrier has to be 0.7 eV lower to count, and one with a carrier trapped elsewhere 0.5 eV. Charges that weren't tried can be lower, as the film itself can trap further carriers. A bond is any contact within 0.45 Å of the covalent radii's sum that no third atom bridges at over 80°. Formation energies have the Fermi level at the method's own valence edge, and exchange atoms with Cl₂ molecules and O₂ molecules. They leave out what the glass itself gained, where undoing the defect shows a gain. An atom's spin or share is that in its Voronoi cell.", "charges_tried": ["+1", "0", "−1"], "site": "1 of 6", "place_angstrom": [3.92, 5.57, 7.66], "bonds_of_the_O_that_was_there_in_r2scan": "Hf at 1.93, Hf at 1.96 Å", "the_host_cells_atoms_by_number_of_bonds_in_r2scan": {"Al": {"4": 7, "5": 19, "6": 2}, "Hf": {"5": 1, "6": 4, "7": 8, "8": 1}, "O": {"2": 2, "3": 48, "4": 20}}, "structure_before_relaxing_made_from_the_r2scan_host": {"lattice_angstrom": [[10.701, 0.429, -0.087], [0.432, 10.55, 0.058], [-0.091, 0.06, 11.03]], "positions_angstrom": {"Al1": [8.18, 1.33, 3.96], "Al2": [1.84, 8.14, 5.42], "Al3": [6.03, 7.65, 1.26], "Al4": [7.5, 6.1, 3.25], "Al5": [4.05, 1.26, 1.24], "Al6": [1.04, 1.0, 4.58], "Al7": [5.02, 3.07, 10.17], "Al8": [5.67, 1.06, 7.17], "Al9": [3.54, 5.79, 11.49], "Al10": [9.41, 4.62, 0.32], "Al11": [4.93, 4.91, 3.36], "Al12": [7.87, 7.43, 9.69], "Al13": [9.04, 1.75, 6.68], "Al14": [6.92, 3.25, 7.72], "Al15": [5.75, 8.58, 8.24], "Al16": [3.57, 0.97, 8.9], "Al17": [7.53, 7.32, 6.59], "Al18": [1.52, 2.68, 6.97], "Al19": [4.56, 9.72, 5.93], "Al20": [3.55, 9.8, 3.42], "Al21": [8.38, 9.15, 2.15], "Al22": [6.75, 5.09, 10.49], "Al23": [5.56, 7.41, 4.66], "Al24": [1.27, 4.99, 5.55], "Al25": [7.17, 3.0, 2.05], "Al26": [10.53, 2.21, 2.16], "Al27": [9.54, 9.46, 4.95], "Al28": [5.02, 1.67, 4.08], "Hf29": [1.59, 10.29, 7.63], "Hf30": [3.28, 8.94, -0.15], "Hf31": [6.68, 10.73, 10.71], "Hf32": [8.6, 4.65, 5.59], "Hf33": [10.26, 10.85, 10.45], "Hf34": [10.01, 4.77, 8.39], "Hf35": [0.98, 8.99, 2.26], "Hf36": [10.34, 6.63, 2.71], "Hf37": [1.98, 3.88, 2.41], "Hf38": [4.54, 4.37, 6.23], "Hf39": [2.85, 7.07, 8.22], "Hf40": [10.35, 7.93, 7.48], "Hf41": [1.39, 2.87, 10.62], "Hf42": [0.49, 6.99, 10.68], "O43": [7.77, 4.12, 0.75], "O44": [2.21, -0.12, 9.38], "O45": [5.91, 6.91, 2.87], "O46": [2.28, 8.47, 3.8], "O47": [8.78, 2.19, 2.43], "O48": [4.36, 7.45, 0.81], "O49": [1.09, 3.23, 8.57], "O50": [11.25, 6.41, 8.71], "O51": [6.91, 9.18, 9.52], "O52": [6.84, 9.27, 1.28], "O53": [7.34, 1.5, 7.35], "O54": [7.25, 6.62, 4.98], "O55": [9.96, 6.26, 0.68], "O56": [0.4, 1.39, 6.24], "O57": [4.9, 4.82, 10.82], "O58": [1.22, 8.4, 8.51], "O59": [2.63, 2.28, 1.32], "O60": [0.47, 9.01, 6.15], "O61": [5.11, 2.75, 7.21], "O62": [5.61, 2.14, 0.77], "O63": [2.95, 10.68, 4.95], "O64": [8.56, 2.8, 5.08], "O65": [6.7, 4.52, 6.45], "O66": [4.15, 0.7, 2.89], "O67": [4.6, 5.9, 4.83], "O68": [1.1, 2.42, 3.57], "O69": [1.18, 7.02, 1.69], "O70": [2.02, 4.62, 0.33], "O71": [8.42, 10.05, 3.61], "O72": [3.07, 8.68, 6.64], "O73": [6.48, 3.74, 9.33], "O74": [4.26, 8.16, 9.1], "O75": [5.04, 10.22, 7.71], "O76": [9.79, 9.53, 1.17], "O77": [8.03, 0.95, 10.65], "O78": [5.19, 0.65, 5.5], "O79": [3.66, 5.06, 2.17], "O80": [6.91, 6.78, 0.01], "O81": [4.58, 10.53, 11.15], "O82": [8.78, 3.42, 7.53], "O83": [1.17, 5.21, 3.82], "O84": [10.11, 3.74, 10.13], "O85": [3.32, 2.5, 9.88], "O86": [9.06, 6.25, 7.04], "O87": [5.36, 1.34, 9.22], "O88": [10.69, 4.52, 6.23], "O89": [0.11, 0.19, 3.27], "O90": [10.96, 1.52, 0.46], "O91": [6.58, 1.87, 3.36], "O92": [1.4, 6.61, 6.29], "O93": [8.47, 5.59, 9.7], "O94": [8.94, 0.54, 5.42], "O95": [8.76, 8.59, 6.32], "O96": [2.52, 6.86, 10.29], "O97": [2.85, 9.69, 1.76], "O98": [2.57, 1.3, 7.43], "O99": [10.47, 8.35, 3.78], "O100": [6.9, 7.16, 8.23], "O101": [4.43, 3.36, 4.22], "O102": [6.62, 4.52, 2.99], "O103": [9.51, 8.24, 9.44], "O104": [2.5, 3.84, 6.05], "O105": [8.4, 7.4, 2.43], "O106": [5.84, 8.25, 6.37], "O107": [10.1, 0.73, 8.36], "O108": [1.08, 8.97, 11.05], "O109": [10.76, 3.94, 1.51], "O110": [9.09, 5.32, 3.73], "O111": [4.79, 8.92, 4.29], "Cl112": [3.92, 5.57, 7.66]}}, "gap_in_hse06_ev": 5.98, "gap_in_r2scan_ev": 4.72, "levels": [{"charges": "+1/0", "above_valence_edge_in_hse06_ev": 5.03, "below_conduction_edge_in_hse06_ev": 0.95, "above_valence_edge_in_r2scan_ev": 4.11, "notes_on_hse06": ["Here the spin changes on the atoms beside the Cl, and hardly on the Cl itself."]}, {"charges": "0/−1", "above_valence_edge_in_hse06_ev": 5.06, "below_conduction_edge_in_hse06_ev": 0.92, "above_valence_edge_in_r2scan_ev": 4.18, "notes_on_hse06": ["Here the spin changes on the atoms beside the Cl, and hardly on the Cl itself."]}], "vertical_levels": [{"from_charge": "0", "to_charge": "+1", "above_valence_edge_in_hse06_ev": 3.55, "below_conduction_edge_in_hse06_ev": 2.43}, {"from_charge": "0", "to_charge": "−1", "above_valence_edge_in_hse06_ev": 6.25, "below_conduction_edge_in_hse06_ev": -0.27, "notes_on_hse06": ["Here it lies within the conduction band."]}, {"from_charge": "−1", "to_charge": "0", "above_valence_edge_in_hse06_ev": 3.71, "below_conduction_edge_in_hse06_ev": 2.27}], "u_by_charge_in_hse06_ev": {"0": 0.03}, "states_in_hse06": [{"charge": "+1", "unpaired_electrons": 0, "lowest_of_the_charges_tried_at_fermi_levels": "below 5.03 eV", "formation_energy_in_hse06_ev": -0.72, "formation_energy_in_r2scan_ev": 0.1, "correction_included_in_hse06_ev": 0.24, "bonds_of_the_added_Cl": "Hf at 2.42, Hf at 2.51 Å", "unpaired_electrons_tried_in_either_method": [0], "starts": {"HSE06": 1, "r²SCAN": 8}, "largest_force_ev_per_angstrom": 0.019, "relaxed_positions_of_atoms_that_moved_over_0.15_angstrom": {"Al11": [4.99, 5.02, 3.26], "Al28": [5.1, 1.56, 4.0], "Hf38": [4.61, 4.12, 5.97], "Hf39": [2.66, 7.19, 8.21], "Cl112": [4.08, 5.24, 8.16]}}, {"charge": "0", "unpaired_electrons": 1, "carriers": "on or beside the defect", "lowest_of_the_charges_tried_at_fermi_levels": "above 5.03 eV and below 5.06 eV", "formation_energy_in_hse06_ev": 4.31, "formation_energy_in_r2scan_ev": 4.21, "bonds_of_the_added_Cl": "Hf at 2.44, Hf at 2.51 Å", "atoms_with_most_spin": [{"atom": "Hf39", "spin": 0.39, "from_the_added_atom_angstrom": 2.4, "bonds": "O at 1.97, O at 2.06, O at 2.20, O at 2.26, O at 2.42, Cl at 2.44, O at 2.62 Å"}, {"atom": "Hf38", "spin": 0.19, "from_the_added_atom_angstrom": 2.5, "bonds": "O at 1.99, O at 2.06, O at 2.11, O at 2.15, O at 2.17, Cl at 2.51 Å"}], "unpaired_electrons_tried_in_either_method": [1], "starts": {"HSE06": 1, "r²SCAN": 13}, "largest_force_ev_per_angstrom": 0.042, "relaxed_positions_of_atoms_that_moved_over_0.15_angstrom": {"O57": [4.97, 4.76, 10.99], "O85": [3.31, 2.38, 10.0], "Cl112": [3.71, 4.85, 8.48]}}, {"charge": "−1", "unpaired_electrons": 0, "carriers": "on or beside the defect", "lowest_of_the_charges_tried_at_fermi_levels": "above 5.06 eV", "formation_energy_in_hse06_ev": 9.37, "formation_energy_in_r2scan_ev": 8.39, "correction_included_in_hse06_ev": -0.01, "bonds_of_the_added_Cl": "Hf at 2.46, Hf at 2.49 Å", "other_minima": [{"uncorrected_energy_over_this_in_hse06_ev": 0.04, "unpaired_electrons": 2, "carriers": "some trapped elsewhere in the film"}], "unpaired_electrons_tried_in_either_method": [0, 2], "starts": {"HSE06": 2, "r²SCAN": 24}, "largest_force_ev_per_angstrom": 0.03, "relaxed_positions_of_atoms_that_moved_over_0.15_angstrom": {"Al1": [8.08, 1.43, 4.07], "Al5": [3.94, 1.2, 1.06], "Al8": [5.48, 1.19, 7.16], "Al13": [8.91, 1.56, 7.07], "Al16": [3.56, 0.84, 9.13], "Al18": [1.77, 2.64, 7.05], "Al25": [7.34, 3.14, 2.24], "Al27": [9.58, 9.6, 5.02], "Al28": [4.92, 1.63, 3.88], "Hf37": [2.18, 3.83, 2.51], "Hf38": [4.55, 4.78, 6.44], "O45": [6.01, 7.07, 2.86], "O47": [8.86, 2.24, 2.59], "O53": [7.2, 1.49, 7.44], "O56": [0.7, 1.39, 6.26], "O57": [5.01, 4.75, 11.06], "O59": [2.5, 2.14, 1.43], "O61": [5.15, 2.92, 7.08], "O62": [5.53, 1.97, 0.63], "O63": [3.1, 10.77, 4.8], "O64": [8.09, 2.97, 4.99], "O65": [6.68, 4.8, 6.66], "O66": [4.24, 0.54, 2.66], "O67": [4.7, 5.82, 4.74], "O70": [2.13, 4.55, 0.41], "O72": [3.0, 8.82, 6.57], "O76": [9.77, 9.68, 1.23], "O79": [3.63, 5.3, 2.22], "O81": [4.52, 10.46, 10.91], "O85": [3.28, 2.32, 10.16], "O94": [8.98, 0.74, 5.51], "O98": [2.78, 1.28, 7.55], "O101": [4.09, 3.23, 3.63], "Cl112": [3.54, 4.74, 8.72]}}]}